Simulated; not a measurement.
{"formula": "KHF2", "space_group": "I4/mcm", "property": "point defect", "of": {"defect": "interstitial F"}, "method": {"name": "HSE06 supercell at one k-point, with the atoms held where r²SCAN left them after a search in PBEsol, and corrected for its size", "program": "VASP 6.6.1, with our DFT code for the band gap and the permittivities, and pydefect 0.10.1 for the correction"}, "notes": ["Charges from +1 to −1 were calculated, in a supercell of 64 atoms whose images lie 10.4 Å apart. There, at one mean-value k-point, away from Γ, VASP relaxed nine defect structures with PBEsol, and then, with r²SCAN, the best at each charge that the defect held. A relaxation stops, often at its first step in the second functional, once it is predicted to gain under 4 meV more in the first or 8 meV in the second, and that gain is counted. One that runs out of steps may have up to 50 meV left. The size correction (after Kumagai and Oba) uses a static permittivity of 4.5 to 6.9 by axis.", "Each charge's spin was chosen at a k-point that splits degenerate levels, and in PBEsol unless another came close there, so a higher one may be the true one. Only its likeliest places were calculated, so a lower one may have been missed. Only the nearest neighbours are listed, so longer bonds may be left out.", "The remaining notes are on the crystal's structure and ground state.", "The gap of a halide in r²SCAN is typically 25 to 35% too narrow, by our tests."], "caution": "Some of these results are doubtful; see the notes after them.", "values": {"host_band_gap_eV": 9.4, "stable_charges": [1, 0, -1], "transition_levels": [{"charges": "+1/0", "above_valence_band_eV": 1.02, "below_conduction_band_eV": 8.38}, {"charges": "0/-1", "above_valence_band_eV": 3.33, "below_conduction_band_eV": 6.07}]}, "structure": {"cell": {"a": 5.615, "c": 6.731}, "sites": [["K", "4a", 0, 0, 0.25], ["H", "4d", 0, 0.5, 0], ["F", "8h", 0.1434, 0.6434, 0]], "relaxed_in": "r²SCAN", "starting_structure": "a measured one from the Crystallography Open Database"}, "ground_state": {"method": "r²SCAN", "program": "our DFT code", "energy_above_hull_meV_per_atom": 0, "magnetic_order": "none"}, "notes_on_the_results": {"notes": ["VASP then ran HSE06 on three of the defect's structures and on the perfect cell, with the atoms held. Those are the states that were stable in r²SCAN or might become so, and the hybrid hasn't tested any other charge. The valence-band top is the perfect cell's highest level, moved by r²SCAN's step from its k-point to the true top, and the gap of 9.4 eV is HSE06's by our DFT code.", "As the Fermi level rises through the gap, the defect's charge goes from +1 to 0, then −1. (+1/0) lies 1.02 eV above the valence-band top and 8.38 eV below the conduction-band bottom. (0/−1) lies 3.33 eV above the valence-band top and 6.07 eV below the conduction-band bottom.", "Counting from the valence-band top, the study from r²SCAN's energies, in the same gap, has (+1/0) at 1.21 eV; (0/−1) at 3.46 eV.", "At a charge of −1, it has 2 H at 2.17 Å, 4 K at 2.52 to 2.55 Å and 4 F at 2.55 Å. At a charge of 0, with one unpaired electron and 68% of the atoms' spin on one F, it has 2 H at 2.10 Å, 2 F at 2.14 Å and 3 K at 2.51 to 2.76 Å. At a charge of +1, it has 2 F at 1.72 Å and 2 H at 2.09 Å.", "In the study in r²SCAN, the last hole at a charge of +1 is bound hardly more deeply, if at all, than one that traps itself in the perfect crystal, which gains 2.24 eV with its self-interaction avoided. So it may belong or pass to the host, and that charge may not be stable. HSE06 often makes so wide a gap too narrow, by a few tenths of an eV or, in the widest, by over 2 eV, so levels may lie further from one edge or both than is given, and one just inside the true gap may be missed."], "on_the_method": {"known_error": "This sort of defect wasn't checked systematically, but donors' levels deeper than 0.1 eV were 0.3 eV from measured ones on average, and anion vacancies' 0.5 eV."}}, "run_times": {"this_property": ["Our DFT code, r²SCAN single point (8 atoms, 5×5×5 k-mesh): 5 s on 4 vCPUs (AMD EPYC).", "Our DFT code, HSE06 single point with band energies, 2 runs (8 atoms, 75 k-points): 11 s (bands at 1 k-point) and 13 s (bands at 2 k-points) on 16 vCPUs (AMD EPYC).", "Our DFT code, r²SCAN single point with band energies (8 atoms, 6×6×6 k-mesh, bands at 4 k-points): 6 s on 4 vCPUs (AMD EPYC).", "Our DFT code, r²SCAN DFPT Γ-point phonons, permittivity and Born charges with their ground state (8 atoms, 5×5×5 k-mesh, further k-points of its own for the field's response): 14 s on 16 vCPUs (AMD EPYC).", "pydefect, finite-size charge corrections, 11 runs: 2 to 3 s each on 4 vCPUs (AMD EPYC), summing to 26 s.", "Its runs, timed or not, include those on the perfect crystal, and the semilocal search for the defect's structures."]}}